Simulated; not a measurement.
{"formula": "Si3N4", "space_group": "P31c", "property": "a calculation that gave no result", "of": {"calculation": "full electron–phonon transport", "settings": {"carriers": "electrons"}}, "method": {"name": "An attempt at the Boltzmann equation with all phonons and electron–phonon matrix elements in PBEsol at the structure given", "program": "ABINIT 10.8.3, and our DFT code for HSE06's bands"}, "notes": ["The remaining notes are on the crystal's structure and ground state.", "The gap in r²SCAN is typically 20 to 30% too narrow, by our tests."], "structure": {"cell": {"a": 7.752, "c": 5.62}, "sites": [["Si", "6c", 0.082, 0.5125, 0], ["Si", "6c", 0.0863, 0.8329, 0.2921], ["N", "2a", 0, 0, 0.2927], ["N", "2b", "1/3", "2/3", 0.9444], ["N", "6c", 0.0034, 0.6852, 0.0386], ["N", "6c", 0.0455, 0.3902, 0.2727]], "relaxed_in": "r²SCAN", "starting_structure": "a calculated one from the Materials Project"}, "ground_state": {"method": "r²SCAN", "program": "our DFT code", "energy_above_hull_meV_per_atom": 0, "magnetic_order": "none"}, "notes_on_the_results": {"notes": ["It was stopped before it finished."]}, "run_times": {"this_calculation": ["ABINIT, PBEsol search for band valleys with its ground state (28 atoms): 31 min on 32 vCPUs (AMD EPYC).", "ABINIT, PBEsol DFPT electron–phonon coupling with its ground state and iterative Boltzmann mobilities, unfinished (28 atoms, 3×3×3 q-mesh): 20 h on 60 vCPUs (Intel Xeon)."]}}